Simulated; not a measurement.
{"formula": "BaIrIn6", "space_group": "P4/mmm", "property": "Mössbauer parameters", "of": {"nucleus": "193Ir"}, "method": {"name": "r²SCAN", "program": "dft", "known_error": "These runs use's own PAW data, which differ from the ground state's."}, "notes": ["Spin–orbit coupling is left out, which can move the gradients at and beside Ir and In. In our tests it moved some heavy elements' by next to nothing, and Bi's in Bi₂Se₃ by over half."], "caution": "Some of these results are doubtful; see the notes after them.", "values": {"sites": {"Ir": {"isomer_shift_mm_per_s": -0.47, "quadrupole_splitting_mm_per_s": 0.08}}}, "structure": {"cell": {"a": 4.713, "c": 9.451}, "sites": [["Ba", "1a", 0, 0, 0], ["Ir", "1b", 0, 0, 0.5], ["In", "2h", 0.5, 0.5, 0.1493], ["In", "4i", 0, 0.5, 0.3424]], "relaxed_in": "r²SCAN", "starting_structure": "a calculated one from the Alexandria database"}, "ground_state": {"method": "r²SCAN", "program": "dft", "energy_above_hull_meV_per_atom": 29, "magnetic_order": "none"}, "notes_on_the_results": {"notes": ["The parameters are for atoms at rest. Velocities are for the γ ray of 73 keV. The splitting has the sign of eQVzz, for the ground level's tabulated quadrupole moment Q of +751 mb (Stone, IAEA, INDC(NDS)-0833, 2021).", "At Ir, a coarser mesh of k-points changes the quadrupole splitting by 0.06 mm/s.", "So its gradient, in 10²¹ V/m², isn't given as a value: Vzz = +0.51 along c and η = 0.", "By Löwdin's projections in the DFT code, Ir's d orbitals hold 8.29 electrons, and dxy + dx²−y² − (dxz + dyz)/2 − dz² is −0.05, with z along the axis of Vzz. These counts move charge from anions to cations, so they compare only between sites with like neighbours, and to about 0.03 electron. A positive imbalance makes Vzz more positive, but uneven p orbitals, which aren't counted, often outweigh it.", "The isomer shift is against Ir metal, from the density at the nucleus by a straight line that is fitted to the measured shifts of 7 sites. So few sites make the known error itself unsure, and five of them are complex ions, which we calculated in salts of our own choice."]}, "run_times": {"this_property": ["r²SCAN single point with electric field gradients (8 atoms, 1,960 k-points): 72 s on 4 vCPUs (Intel Xeon).", "r²SCAN single point with electric field gradients on a coarser k-mesh as a check (8 atoms, 968 k-points): 50 s on 4 vCPUs (Intel Xeon).", "r²SCAN single point (8 atoms, 432 k-points): 22 s on 4 vCPUs (AMD EPYC).", "Together these used 9.6 vCPU-minutes."]}}